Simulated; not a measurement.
{"formula": "Sr3Cu4Al4", "space_group": "I-43m", "property": "relaxed structure and formation energy", "method": {"name": "r²SCAN", "program": "dft", "known_error": "On alloys and other crystals with few anions or none in our tests, it missed measured formation enthalpies by 0.05 eV per atom and volumes by 1.5% on average. Its competing phases and elements may have used any of our builds. Put on one zero, their energies agreed within 0.13 meV per atom in nine of ten, but about one magnetic run in fifty ended in another state."}, "notes": ["A learned potential took the relaxation's first steps, and DFT finished it. No distortion of lower symmetry was looked for, except any that an order of spins or orbitals brings, so the crystal may be unstable against one.", "The hull is built from a list of measured and predicted phases of these elements, in the same method. Most of those were relaxed by a learned potential and then loosely by DFT, which in a few left the potential's cell as it was.", "In our tests the cohesive energies of 22 transition metals missed by 0.4 eV per atom on average, and a compound carries its elements' errors in proportion.", "The states at the Fermi level are averaged over about 0.1 eV.", "The formation energy is relative to fcc Sr (ferromagnetic in r²SCAN, unlike the real metal; the moments lower that metal by about 8 meV per Sr atom), fcc Cu and fcc Al.", "Our list of phases has no other structure of this formula, so none was compared."], "caution": "Some of these results are doubtful; see the notes after them.", "structure": {"cell": {"a": 7.807}, "sites": [["Sr", "6b", 0, 0.5, 0.5], ["Cu", "8c", 0.1875, 0.1875, 0.1875], ["Al", "8c", 0.3701, 0.3701, 0.3701]], "relaxed_in": "r²SCAN", "before_relaxation": {"source": "a calculated one from the Alexandria database", "space_group": "I-43m", "cell": {"a": 7.857}, "sites": [["Sr", "6b", 0, 0.5, 0.5], ["Cu", "8c", 0.1879, 0.1879, 0.1879], ["Al", "8c", 0.3701, 0.3701, 0.3701]]}}, "values": {"formation_energy_eV_per_atom": -0.206, "energy_above_hull_meV_per_atom": 78, "cohesive_energy_eV_per_atom": 3.42, "band_gap_eV": 0.0, "states_at_fermi_level_per_eV_per_atom": 0.97, "unenhanced_sommerfeld_coefficient_mJ_per_K2_per_mol_of_atoms": 2.3, "density_g_per_cm3": 4.36, "volume_Å3_per_atom": 21.63, "magnetic_order": "none", "dimensions_of_bonding": 3, "is_polar": false, "nearest_neighbours_Å": {"Cu–Al": 2.47, "Sr–Cu": 3.2}, "neighbours": {"Sr": "8 Cu (4 at 3.20 and 4 at 3.75 Å), 4 Al at 3.23 Å and 4 Sr at 3.90 Å", "Cu": "4 Al (1 at 2.47 and 3 at 2.56 Å) and 6 Sr (3 at 3.20 and 3 at 3.75 Å)", "Al": "4 Cu (1 at 2.47 and 3 at 2.56 Å), 3 Al at 2.87 Å and 3 Sr at 3.23 Å"}, "lowest_mixture_of_other_formulas": [{"formula": "SrCuAl2", "space_group": "Cmcm", "share_of_atoms": 0.485, "formation_energy_eV_per_atom": -0.327, "structure_is_by_analogy": true}, {"formula": "SrCu2Al", "space_group": "R-3m", "share_of_atoms": 0.485, "formation_energy_eV_per_atom": -0.258, "structure_is_by_analogy": true}, {"formula": "Sr", "share_of_atoms": 0.03}], "energy_above_that_mixture_meV_per_atom": 78}, "notes_on_the_results": {"notes": ["In a separate calculation of its elastic constants at 0 K, a strain lowered the structure's energy, so it came out mechanically unstable. These values are for it undistorted.", "No lower state came from starting with parallel spins. The first, coarse run had moments, which died in the relaxation."]}, "run_times": {"relaxation_and_ground_state": ["The learned potential PET-MAD, first guess at the structure, which DFT may not use (11 atoms): 15 s on 4 vCPUs (AMD EPYC).", "r²SCAN single point, 5 runs (11 atoms): from 8 s (6×6×6 k-mesh, light settings) to 14 s (6×6×6 k-mesh, spin-polarised, light settings) on 4 vCPUs (AMD EPYC), summing to 58 s.", "r²SCAN relaxation (11 atoms, 6×6×6 k-mesh, spin-polarised, 5 steps): 20 s on 16 vCPUs (Intel Xeon).", "r²SCAN single point with band energies (11 atoms, 6×6×6 k-mesh, bands at 50 k-points): 19 s on 4 vCPUs (AMD EPYC).", "Together these used 11 vCPU-minutes."]}}